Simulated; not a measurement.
{"formula": "Ti3CoN", "space_group": "Cmcm", "property": "magnetocrystalline anisotropy and orbital moments", "method": {"name": "r²SCAN with spin–orbit coupling, in the projected form, by second variation, summed by tetrahedra", "program": "dft", "known_error": "On 20 ferromagnetic metals in our tests, given their measured structures and orders, it had the measured easy direction for 16 and the anisotropy constant within a factor of two for 10, but another order can reverse its sign. r²SCAN has no unique form for spins that can tilt. On 60 random magnets with small cells, in the DFT code but with smearing, older PAW data and coarser k-meshes, the spin–orbit part in its multicollinear form, which we trust less, differed from the projected form's by a median of 21%, and had the other sign for 6. In the projected form, second variation came within 10% of self-consistent runs for 56 of the 58 of those that had both."}, "notes": ["The anisotropy is for 0 K, and includes the dipolar energy. We haven't tested the orbital moments against measurements.", "An element's sites are numbered as they come in the structure.", "The remaining notes are on the crystal's structure and ground state.", "r²SCAN can give a metal moments that are too large, or that the real one lacks, and can choose the wrong order."], "caution": "The crystal's structure or ground state is in some doubt; see the notes after the results.", "values": {"anisotropy_constant_MJ_per_m3": 0.02, "anisotropy_energy_meV_per_magnetic_atom": 0.008, "easy_axis": "a", "hard_axis": "c", "direction_is_clear_of_the_k_point_error": false, "orbital_moments_μB": {"spins along a": {"Ti1": -0.002, "Co": 0.031}, "spins along b": {"Ti1": -0.001, "Co": 0.032}}}, "structure": {"cell": {"a": 2.988, "b": 10.444, "c": 8.079}, "sites": [["Ti", "4c", 0, 0.0596, 0.25], ["Ti", "8f", 0, 0.3691, 0.0607], ["Co", "4c", 0, 0.7469, 0.25], ["N", "4a", 0, 0, 0]], "relaxed_in": "r²SCAN", "starting_structure": "a calculated one from the Alexandria database"}, "ground_state": {"method": "r²SCAN", "program": "dft", "energy_above_hull_meV_per_atom": 34, "magnetic_order": "antiferromagnetic", "kind_of_order_is_decided_in_this_method": false}, "notes_on_the_results": {"notes": ["In the calculated order, spins are parallel out to 2.99 Å, and opposed in all of the Co–Co pairs at 4.31 Å and in none at 5.43 Å. The real crystal's pattern can be another.", "Spin–orbit coupling is added to the collinear state by second variation. In r²SCAN the spin moments within atomic spheres are Ti1 ±0.06, Ti2 ±0.06, Co ±0.85 μB.", "The easiest direction comes out as a. Spins along b cost 0.0080 meV per magnetic atom more, and along c, the hardest, 0.0087. The barrier between the first two is K = 0.020 MJ/m³, to within about 0.049 from the k-points and how they are summed. K is too near its error, so which direction is easier isn't settled.", "In meV per magnetic atom, the energy along b less that along a is made of +0.0061 from spin–orbit coupling in second variation with smearing, −0.0011 from removing the smearing and +0.0030 from the dipolar fields between the atoms (without a sample's shape). Half the change in each element's spin–orbit energy is Ti +0.0004, Co +0.0056, N +0.0001. That splits what two elements cause together equally between them, and would add up to the first part if second order were exact.", "Orbital moments are means over a site's atoms, projected on orthogonalised (Löwdin) atomic orbitals, in second variation, and positive where parallel to the atom's spin.", "The dipolar part is summed over the spin density of the run without spin–orbit coupling. It leaves out each atom's field on itself, taking an atom to be all the points that lie nearest to it. With touching spheres as the atoms, it would be +0.0026 meV per magnetic atom, in place of +0.0030.", "In its projected form, r²SCAN sees the spin density only along the direction that is being tested, so a tilt of the spins away from that direction has no exchange field.", "The finest k-mesh has 2,592 points. The directions' energies are summed on it by tetrahedra, which have no smearing but converge more slowly with the k-mesh. The density, the spin and orbital moments and the elements' shares have a Gaussian smearing of 0.1 eV. The PAW data and the cutoff, of 561 eV, are the defaults of the DFT code.", "The remaining notes are on the crystal's structure and ground state.", "The magnetic order is undecided, since the lowest states are too close to rank with confidence."]}, "run_times": {"this_property": ["r²SCAN single point (10 atoms, 324 k-points, spin-polarised): 1.7 min on 4 vCPUs (Intel Xeon).", "NumPy and SciPy, dipolar sum over the spin density: 9 s on 4 vCPUs (Intel Xeon).", "r²SCAN single point with force-theorem magnetic anisotropy, continued from the converged state (10 atoms, 324 k-points, 2,592-point k-mesh for the non-self-consistent bands, spin-polarised): 13 min on 4 vCPUs (Intel Xeon).", "Together these used 60 vCPU-minutes."]}}